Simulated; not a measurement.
{"formula": "CsAg3Cd4F12", "space_group": "Im-3", "property": "refractive index and optical absorption", "method": {"name": "r²SCAN by independent particles, moved to HSE06's gap, without excitons, local fields, phonons or spin–orbit coupling", "program": "dft", "known_error": "In our tests on 54 crystals with direct gaps over 1.2 eV, it missed the refractive index measured below the gap by 3% on average, while Abbe numbers were about a quarter too high, and absorption near the edge was often only half the measured."}, "notes": ["The onsets share the error of HSE06's gap. In our tests on 80 compounds of Cu or Ag, HSE06 missed the measured gap by 0.35 eV on average, and was usually too narrow.", "The remaining notes are on the crystal's structure and ground state.", "r²SCAN puts Cu's and Ag's filled d levels too high, so such a compound's gap is typically 1 to 2 eV too narrow, and can close."], "structure": {"cell": {"a": 8.554}, "sites": [["Cs", "2a", 0, 0, 0], ["Ag", "6b", 0, 0.5, 0.5], ["Cd", "8c", 0.25, 0.25, 0.25], ["F", "24g", 0, 0.196, 0.3008]], "relaxed_in": "r²SCAN", "starting_structure": "a calculated one from the Alexandria database"}, "values": {"refractive_index_at_long_wavelengths": 1.62, "electronic_permittivity": 2.61, "refractive_index_at_589_nm": 1.63, "abbe_number": 46, "onset_of_direct_absorption_at_1_per_μm_eV": 4.17, "onset_above_band_gap_eV": 1.08, "onset_of_direct_absorption_at_10_per_μm_eV": 6.3, "direct_absorption_at_589_nm_per_μm": 0, "efficiency_of_an_ideal_solar_cell_0.5_μm_thick_by_direct_absorption_percent": 0.7}, "ground_state": {"method": "r²SCAN", "program": "dft", "energy_above_hull_meV_per_atom": 39, "magnetic_order": "none"}, "notes_on_the_results": {"notes": ["Every transition is moved up by 1.48 eV, which makes the least direct gap 3.09 eV, as in HSE06. That is also its band gap.", "The transition across r²SCAN's least direct gap, at Γ, is forbidden or nearly so: its Kane energy 2|p|²/m is under 0.01 eV. The first transition at that point whose mean Kane energy is 1 eV or more lies 2.87 eV higher.", "Direct absorption that is under 1 per μm, but can still matter in a thick piece, begins at the least direct gap of 3.09 eV.", "Up to 10 eV, the mean ε₂, smoothed by 0.1 eV, has a peak of 1.3 at 7.9 eV.", "Sunlight (AM1.5G) offers 1.4 mA/cm² above the band gap of 3.09 eV, of which a film 500 nm thick on a mirror, with no reflection at its front, absorbs 0.3. With only the radiative loss of a perfect absorber with that gap, a film's efficiency would be 0.7%."]}, "run_times": {"this_property": ["HSE06 single point with band energies (20 atoms, 3×3×3 k-mesh, bands at 3 k-points): 25 s on 16 vCPUs (Intel Xeon).", "r²SCAN single point with independent-particle optics (20 atoms, 4×4×4 k-mesh, 180 bands, k·p interpolation between the k-points): 40 s on 4 vCPUs (Intel Xeon).", "r²SCAN single point with independent-particle optics (20 atoms, 4×4×4 k-mesh, 1 k-point for the optics, 30 empty bands): 13 s on 4 vCPUs (Intel Xeon).", "Together these used 10 vCPU-minutes."]}}